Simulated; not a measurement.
{"film": "amorphous InGaZnO₄ of low density (4.75 g/cm³)", "defect": "an oxygen vacancy", "method": "Plane-wave PAW DFT in VASP 6.6.1, with the potentials In_d, Ga_d_GW, Zn, O and H, at 450 eV, in a periodic amorphous cell of about 72 metal atoms, made self-consistent at the one k-point (¼, ¼, ¼). Each run begins with a rough one in PBEsol, which in a charged cell gives a BRMIX warning, as it starts from neutral atoms. Every run is a single point at a structure that r²SCAN relaxed in our DFT code, in a cell that a learned potential had quenched. A defect's structure is a minimum from a search about one site. It needn't be the lowest there, nor its charge the stable one. The cell has one defect for about 100 O, and a uniform background cancels any charge. Its O are matched to the perfect film's by the least movement, which also names any vacant site, and a distance from the defect is from the nearest of that site and its H. The O K edge is the absorption of X-rays by one O's 1s electron, in the dipole approximation, as the mean of three polarisations. The cell is made self-consistent, without spin, with a whole 1s electron or half of one taken from that O and from the cell, in the meta-GGA r²SCAN or LAK. With that density held, the empty levels are found at four special k-points. A line's energy is its level, plus the cost in total energy of the whole hole in the same functional, plus one constant for each method, which puts crystalline ZnO's highest peak at 537.6 eV, the median of seven published spectra, which span 1.1 eV. Lines are Gaussians, 1 eV wide at half height, and there are no vibrations or excitations of a second electron. Everything is for 528 to 548 eV. The edge is where the cross-section first reaches 0.25 Mb, the mean energy is weighted by it, and a peak is a maximum that stands out by 3% of the highest. An initial-state shift is the depth of r²SCAN's 1s level with no hole, less the mean in the perfect cell. For that, the levels of the half of the atoms that lie furthest from the defect are aligned with the perfect cell's. The O is the hydroxyl's, or at a vacancy the one within 4 Å whose level the vacancy changes most, up or down. It's compared with the O at the same site of the perfect film. A film's spectrum would be the mean over all its O. The initial-state shifts aren't corrected for the charged defect's periodic images or background. In, Ga and Zn count as bonded to O within 2.65, 2.35 and 2.5 Å, and to H within 2.45, 2.2 and 2.25, and H to O within 1.3.", "film's_making": "The film is modelled by 8 cubic, periodic and stoichiometric cells of 168 atoms, with no surface and no hydrogen of their own. A learned potential cooled each from a melt, at 10 K/ps from 1,900 to 700 K, in a swollen box that it then released, which left it less dense, with wider voids. r²SCAN relaxed the cells to zero pressure, though a cube keeps a shear stress of about 1 GPa, and aged them: it put a vacancy (neutral, and +2) or a proton at each O, or a hydride beside each metal atom, relaxed, undid that and relaxed again, and kept any form that was over 0.04 eV lower with no O–O or metal–metal bond. A wider search can still find lower ones. A sputtered or ALD film isn't made so, and its structure may differ.", "known_errors": "At three sites in r²SCAN with a whole hole, a 3×3×3 mesh in place of the four k-points changed the cross-section by 1% on average, and moved the edge and peaks by at most 0.1 eV, though a faint peak can come or go. No larger cell was tried, and no second code has repeated a spectrum.", "lab_check": "Six measured peaks of crystalline β-Ga₂O₃, In₂O₃ and Mg(OH)₂ were compared with our nearest ones. On the scale that we had fixed beforehand, from the highest peaks of ZnO and MgO, r²SCAN's with a whole hole were 1.0 eV off on average, or 30% of the peaks' spacing, which misses our bar of 15%. That matched different peaks of MgO, so after seeing the spectra we set the scale here on ZnO alone. On it the miss is 0.5 eV (15%) with a whole hole in either functional, which is no fresh test. Half a hole does as well on the oxides, but gives no separate first peak in the hydroxide. The heights weren't checked, and we found no measured spectrum of a film like these or of a defect.", "series": "O K edges: oxygen vacancies in amorphous InGaZnO₄ of low density (4.75 g/cm³)", "cell": {"name": "cell 5, site 116", "atoms_with_no_defect": "In24 Ga24 Zn24 O96", "side_Å": 13.77, "film's_density_g/cm³": 4.75}, "charge": "+2", "metals_about_the_vacant_site_in_the_perfect_film": "In2Zn2", "atoms_within_4_Å_of_the_defect_or_described_below,_by_their_numbers_in_this_cell,_xyz_in_Å": "the vacant site: 0.00 0.00 0.00; Zn 71: -0.29 1.77 -0.72; Zn 60: 0.14 -0.79 -2.11; In 22: -1.29 0.24 1.87; O 89: 0.90 -2.03 -0.77; O 152: 0.60 1.04 2.10; O 111: 1.83 1.39 -0.76; O 87: -1.82 1.68 0.48; O 150: -0.70 0.85 -2.37; In 16: 2.50 1.10 1.17; O 85: -1.05 -1.84 2.31; O 125: 3.09 -0.82 0.78; Zn 56: 2.71 -1.63 -0.99; O 97: -3.08 -1.31 -0.12; O 122: -1.35 -2.28 -2.19; O 104: 1.97 -0.72 -2.91; Ga 27: -0.18 -3.43 -1.15; Zn 61: -2.30 -2.75 0.94; O 115: 0.01 3.66 -1.27", "about_this_form": ["This form is a minimum in r²SCAN, but not in HSE06. Relaxing it in HSE06 in our DFT code led to another structure, with a move of 0.6 Å. All values here, HSE06's included, are at r²SCAN's structure.", "The film doesn't go back once this defect is undone, so its changes include a lasting rearrangement."], "O": "atom 111", "is": "the most changed O within 4 Å", "neighbours_(and_how_many_O_each_metal_has)": "In at 2.06 Å (4 O), In at 2.16 Å (5 O), Zn at 2.16 Å (4 O), In at 2.34 Å (6 O)", "from_the_defect_Å": 2.42, "in_the_perfect_film": "In at 2.00 Å (5 O), In at 2.07 Å (6 O), In at 2.09 Å (5 O)", "moved_from_there_Å": 0.62, "initial-state_shift_in_r²SCAN_eV": 0.41, "of_which_the_change_from_the_perfect_film_eV": 0.81, "absorption_in_the_perfect_film": {"cross-section_in_Mb_at_every_0.5_eV_from_528_eV": {"r²SCAN, whole hole": "0.00 0.00 0.00 0.00 0.00 0.02 0.07 0.19 0.49 0.82 0.91 0.89 0.82 0.82 0.74 0.65 0.62 0.63 0.65 0.61 0.55 0.52 0.52 0.57 0.66 0.65 0.54 0.44 0.35 0.30 0.30 0.32 0.32 0.32 0.34 0.38 0.40 0.43 0.45 0.45 0.44", "r²SCAN, half a hole": "0.00 0.00 0.00 0.00 0.02 0.05 0.11 0.23 0.42 0.64 0.86 0.94 0.95 0.96 0.84 0.76 0.76 0.80 0.79 0.73 0.67 0.62 0.60 0.71 0.83 0.80 0.70 0.56 0.44 0.39 0.39 0.37 0.36 0.37 0.39 0.41 0.44 0.48 0.48 0.47 0.47", "LAK, whole hole": "0.00 0.00 0.00 0.00 0.01 0.03 0.09 0.23 0.54 0.78 0.84 0.88 0.89 0.85 0.70 0.62 0.61 0.62 0.60 0.54 0.51 0.50 0.49 0.54 0.63 0.61 0.52 0.43 0.34 0.30 0.32 0.34 0.32 0.32 0.34 0.37 0.41 0.43 0.43 0.43 0.43"}, "peaks_in_eV_(and_Mb)": {"r²SCAN, whole hole": "533.1 (0.92), 536.9 (0.65), 540.2 (0.68)", "r²SCAN, half a hole": "534.3 (0.97), 536.6 (0.80), 540.1 (0.84)", "LAK, whole hole": "534.1 (0.89), 540.1 (0.63)"}, "edge_eV": {"r²SCAN, whole hole": 531.63, "r²SCAN, half a hole": 531.57, "LAK, whole hole": 531.53}, "mean_energy_eV": {"r²SCAN, whole hole": 538.53, "r²SCAN, half a hole": 538.67, "LAK, whole hole": 538.5}}, "absorption_with_the_defect": {"cross-section_in_Mb_at_every_0.5_eV_from_528_eV": {"r²SCAN, whole hole": "0.00 0.00 0.00 0.00 0.01 0.07 0.18 0.33 0.63 0.94 1.01 0.98 0.83 0.70 0.69 0.68 0.65 0.56 0.51 0.55 0.65 0.68 0.63 0.60 0.58 0.57 0.55 0.49 0.42 0.38 0.37 0.35 0.33 0.32 0.31 0.29 0.28 0.30 0.33 0.37 0.38", "r²SCAN, half a hole": "0.00 0.00 0.00 0.00 0.02 0.08 0.20 0.41 0.71 0.95 1.02 1.02 0.90 0.86 0.88 0.88 0.79 0.64 0.60 0.70 0.79 0.76 0.73 0.74 0.75 0.78 0.74 0.63 0.53 0.48 0.45 0.43 0.40 0.38 0.35 0.32 0.33 0.36 0.39 0.40 0.40", "LAK, whole hole": "0.00 0.00 0.00 0.00 0.02 0.10 0.21 0.39 0.68 0.86 0.88 0.90 0.79 0.74 0.73 0.67 0.61 0.53 0.51 0.55 0.61 0.60 0.59 0.57 0.55 0.54 0.52 0.48 0.42 0.38 0.37 0.35 0.33 0.32 0.31 0.28 0.28 0.31 0.35 0.37 0.37"}, "peaks_in_eV_(and_Mb)": {"r²SCAN, whole hole": "532.9 (1.01), 538.3 (0.69)", "r²SCAN, half a hole": "533.3 (1.04), 538.0 (0.79), 540.5 (0.78)", "LAK, whole hole": "533.3 (0.90), 538.2 (0.61)"}, "edge_eV": {"r²SCAN, whole hole": 531.26, "r²SCAN, half a hole": 531.14, "LAK, whole hole": 531.13}, "mean_energy_eV": {"r²SCAN, whole hole": 538.1, "r²SCAN, half a hole": 538.22, "LAK, whole hole": 538.1}}, "change_from_the_perfect_film_eV": {"edge": {"r²SCAN, whole hole": -0.37, "r²SCAN, half a hole": -0.43, "LAK, whole hole": -0.4}, "mean energy": {"r²SCAN, whole hole": -0.43, "r²SCAN, half a hole": -0.45, "LAK, whole hole": -0.39}}, "run_times": ["r²SCAN ground state, with core levels and field gradients, in VASP, 2 runs (167 to 168 atoms): 758 to 859 s each on 16 vCPUs (Intel Xeon).", "r²SCAN single point with a core hole, and its absorption at that density, in VASP, 2 runs (167 to 168 atoms): 2,397 to 3,105 s each on 16 vCPUs (AMD EPYC).", "r²SCAN single point with half a core hole, and its absorption at that density, in VASP, 2 runs (167 to 168 atoms): 2,741 to 6,362 s each on 16 vCPUs (AMD EPYC, Intel Xeon).", "LAK single point with a core hole, and its absorption at that density, in VASP, 2 runs (167 to 168 atoms): 2,455 to 3,046 s each on 16 vCPUs (AMD EPYC).", "LAK ground state, with core levels and field gradients, in VASP, 2 runs (167 to 168 atoms): 1,086 to 1,189 s each on 16 vCPUs (AMD EPYC, Intel Xeon)."]}